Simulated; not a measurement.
{"series": "A molecule breaks one of a surface atom's bonds (the etchant: CH₂F₂; the proton's relay: none; the surface: α-quartz SiO₂(0001) with 9.7 geminal silanols per nm²; the site: 1; the atom's end groups at first: F₂; the kind of bond: one to the solid; the earlier steps' gas: HF)", "what_changes": "the number of earlier steps on that atom", "about": "These values are gathered from the members' own records, and the series may have further members that aren't given here. A pair of members is compared in the methods that have both. The methods disagree on it if two put it in opposite orders, each by more than any stated margin, and it's otherwise too close to tell if one is within that margin. Signs are counted likewise. A percentage is null where the mean size is within the margin. Agreement between methods doesn't show that they're right.", "quantities": [{"quantity": "the reaction energy, in eV", "methods_and_checks": [{"for": ["0, (*O)₂SiF₂, bond to *O (a back bond)"], "about": "Plane-wave PAW DFT on slabs in VASP 6.6.1, with no zero-point terms. A learned potential proposed the structures, r²SCAN+rVV10 converged them, and any other method is a single point on those. Where 17 saddles from the same search were set against experiments, mostly for small molecules on silicon and metals, r²SCAN+rVV10's energy from the gas was off by 0.38 eV on average (70% of their mean size), and too low in 16. Against seven measured activation energies of eliminations from silanes, halodisilanes and germanes in the gas, r²SCAN+rVV10 with zero-point terms was off by 0.18 eV on average (8%), and missed our mark on the changes between like reactions (0.28 eV off, or about 100% of their mean size). On those molecules ωB97M-V (7%) and CCSD(T) (5%) met our marks. The highest step of one atom's removal didn't predict the measured activation energies of eight whole etches of Si and SiO₂, and missed our mark. Three of those, all by halogens or their atoms, had a stage for which no path to a stable product was found, and the other five were off by 0.8 eV on average (about 80%). These checks, and any counts of repeated searches, are from calculations in our DFT code, another code. The quickest 26 of 28 steps that were searched afresh in both codes had the same sort of outcome, though in one a search found only a part of the path. Their r²SCAN+rVV10 barriers and other energies differed by a mean 0.018 eV (under 2%), and by at most 0.05 eV but for two reaction energies (0.13 and 0.28 eV), whose searches probably found different products. The other 2 weren't compared. RPBE has no dispersion term, so can put a state that dispersion binds, as it does a large adsorbed molecule, far too high. The methods' agreement is therefore also counted without it. A value “on a cluster” is a hybrid's on the slab, corrected to the named method on a cluster that is cut from it, and so isn't independent of that hybrid's."}, {"for": ["1, (*O)SiF₃, bond to *O (a back bond)"], "about": "Plane-wave PAW DFT on slabs in VASP 6.6.1, with no zero-point terms. A learned potential proposed the structures, r²SCAN+rVV10 converged them, and any other method is a single point on those. Where 17 saddles from the same search were set against experiments, mostly for small molecules on silicon and metals, r²SCAN+rVV10's energy from the gas was off by 0.38 eV on average (70% of their mean size), and too low in 16. Against seven measured activation energies of eliminations from silanes, halodisilanes and germanes in the gas, r²SCAN+rVV10 with zero-point terms was off by 0.18 eV on average (8%), and missed our mark on the changes between like reactions (0.28 eV off, or about 100% of their mean size). On those molecules ωB97M-V (7%) and CCSD(T) (5%) met our marks. The highest step of one atom's removal didn't predict the measured activation energies of eight whole etches of Si and SiO₂, and missed our mark. Three of those, all by halogens or their atoms, had a stage for which no path to a stable product was found, and the other five were off by 0.8 eV on average (about 80%). These checks, and any counts of repeated searches, are from calculations in our DFT code, another code. The quickest 26 of 28 steps that were searched afresh in both codes had the same sort of outcome, though in one a search found only a part of the path. Their r²SCAN+rVV10 barriers and other energies differed by a mean 0.018 eV (under 2%), and by at most 0.05 eV but for two reaction energies (0.13 and 0.28 eV), whose searches probably found different products. The other 2 weren't compared. RPBE has no dispersion term, so can put a state that dispersion binds, as it does a large adsorbed molecule, far too high. The methods' agreement is therefore also counted without it."}], "members": [{"member": "0, (*O)₂SiF₂, bond to *O (a back bond)", "note": "Its own record lists a doubt. It's to the lowest product found, which is at another bond or site than the path. The path's own is +1.20 eV in r²SCAN+rVV10. In the lowest product F150 bridges Si85 and C146, which the equation doesn't show.", "r²SCAN+rVV10": 0.34, "HSE06-D3(BJ)": 0.67, "rev-vdW-DF2": 0.55, "RPBE": 1.58}, {"member": "1, (*O)SiF₃, bond to *O (a back bond)", "r²SCAN+rVV10": 0.13, "HSE06-D3(BJ)": 0.16, "rev-vdW-DF2": 0.03, "RPBE": -0.33}], "agreement": {"margin": 0.03, "all methods but RPBE": {"on_each_member's_sign": {"agree": 1, "disagree": 0, "too_close_to_tell": 1}, "on_each_pair's_order": {"agree": 1, "disagree": 0}}, "all methods": {"on_each_member's_sign": {"agree": 1, "disagree": 1}, "on_each_pair's_order": {"agree": 1, "disagree": 0}}, "HSE06-D3(BJ) against r²SCAN+rVV10": {"on_each_member's_sign": {"agree": 2, "disagree": 0}, "on_each_pair's_order": {"agree": 1, "disagree": 0}, "mean_difference": 0.18, "mean_absolute_difference_as_percent_of_the_mean_size": 76.6, "mean_absolute_difference_in_changes_between_members_as_percent_of_their_mean_size": 142.9}, "rev-vdW-DF2 against r²SCAN+rVV10": {"on_each_member's_sign": {"agree": 1, "disagree": 0, "too_close_to_tell": 1}, "on_each_pair's_order": {"agree": 1, "disagree": 0}, "mean_difference": 0.055, "mean_absolute_difference_as_percent_of_the_mean_size": 66.0, "mean_absolute_difference_in_changes_between_members_as_percent_of_their_mean_size": 147.6}, "RPBE against r²SCAN+rVV10": {"on_each_member's_sign": {"agree": 1, "disagree": 1}, "on_each_pair's_order": {"agree": 1, "disagree": 0}, "mean_difference": 0.39, "mean_absolute_difference_as_percent_of_the_mean_size": 361.7, "mean_absolute_difference_in_changes_between_members_as_percent_of_their_mean_size": 809.5}}}]}